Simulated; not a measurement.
{"formula": "Sr2RhPtSn4", "space_group": "Amm2", "property": "Mössbauer parameters", "of": {"nucleus": "119Sn"}, "method": {"name": "r²SCAN", "program": "dft", "known_error": "In our tests its isomer shifts missed 27 measured ones by 0.12 mm/s on average, and its splittings were typically a quarter off, and too large for tin(II)."}, "notes": ["The parameters are for atoms at rest. Velocities are for the γ ray of 23.87 keV. The splitting has the sign of eQVzz, for the excited level's tabulated quadrupole moment Q of −132 mb (Stone, IAEA, INDC(NDS)-0833, 2021). A site's number counts its element's sites in the structure's order.", "The isomer shift is against CaSnO₃ or SnO₂, from the density at the nucleus by a straight line that is fitted to the measured shifts of 27 sites. How well it ranks similar crystals hasn't been tested.", "Spin–orbit coupling is left out, which can move the gradients at and beside Pt and Sn. In our tests it moved some heavy elements' by next to nothing, and Bi's in Bi₂Se₃ by over half."], "values": {"sites": {"Sn1": {"isomer_shift_mm_per_s": 1.99, "quadrupole_splitting_mm_per_s": -1.23, "Vzz_1e21_V_per_m2": 13.9, "asymmetry": 0.61, "Vzz_axis": "at 83° to its shortest bond (to Rh)"}, "Sn2": {"isomer_shift_mm_per_s": 2.01, "quadrupole_splitting_mm_per_s": -0.81, "Vzz_1e21_V_per_m2": 9.8, "asymmetry": 0.06, "Vzz_axis": "at 62° to its shortest bond (to Rh)"}}, "mean_isomer_shift_mm_per_s": 2.0}, "structure": {"cell": {"a": 7.682, "b": 4.379, "c": 11.817}, "sites": [["Sr", "2a", 0, 0, 0], ["Sr", "2b", 0.5, 0, 0.1182], ["Rh", "2a", 0, 0, 0.2717], ["Pt", "2b", 0.5, 0, 0.8449], ["Sn", "4c", 0.1972, 0, 0.7134], ["Sn", "4c", 0.2956, 0, 0.4015]], "relaxed_in": "r²SCAN", "starting_structure": "a calculated one from the Open Quantum Materials Database"}, "ground_state": {"method": "r²SCAN", "program": "dft", "energy_above_hull_meV_per_atom": 8, "magnetic_order": "none"}, "notes_on_the_results": {"notes": ["By Löwdin's projections, Sn1's valence shell holds 1.38 s and 2.69 p electrons, of which the p orbital along the axis of Vzz holds 0.81 electrons, and the two across it 0.94 each on average; Sn2's valence shell holds 1.39 s and 2.69 p electrons, of which the p orbital along the axis of Vzz holds 0.84 electrons, and the two across it 0.92 each on average. These counts move charge from anions to cations, so they compare only between sites with like neighbours, and to about 0.03 electron. In our tests an imbalance of under 0.2 electron followed the gradient poorly. In a few test crystals an s electron was worth about +3.6 mm/s of shift, and a p electron −0.4."]}, "run_times": {"this_property": ["r²SCAN single point with electric field gradients, 2 runs (8 atoms): 20 s (960 k-points) and 31 s (2,058 k-points) on 16 vCPUs (AMD EPYC).", "r²SCAN single point (8 atoms, 540 k-points): 57 s on 4 vCPUs (AMD EPYC).", "Together these used 17 vCPU-minutes."]}}